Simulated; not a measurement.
{"formula": "SrCu4P2", "space_group": "P4_2/mnm", "property": "relaxed structure and formation energy", "method": {"name": "r²SCAN", "program": "dft", "known_error": "On compounds other than oxides and halides in our tests, it missed measured formation enthalpies by 0.06 eV per atom and volumes by 1.6% on average. Its competing phases and elements may have used any of our builds. Put on one zero, their energies agreed within 0.13 meV per atom in nine of ten, but about one magnetic run in fifty ended in another state."}, "notes": ["A learned potential took the relaxation's first steps, and DFT finished it. No distortion of lower symmetry was looked for, except any that an order of spins or orbitals brings, so the crystal may be unstable against one.", "The hull is built from a list of measured and predicted phases of these elements, in the same method. Most of those were relaxed by a learned potential and then loosely by DFT, which in a few left the potential's cell as it was.", "In our tests the cohesive energies of 22 transition metals missed by 0.4 eV per atom on average, and a compound carries its elements' errors in proportion.", "The states at the Fermi level are averaged over about 0.1 eV.", "The formation energy is relative to fcc Sr (ferromagnetic in r²SCAN, unlike the real metal; the moments lower that metal by about 8 meV per Sr atom), fcc Cu and black P (measured enthalpies usually start from red P or else from white P, which lies higher)."], "caution": "Some of these results are doubtful; see the notes after them.", "values": {"formation_energy_eV_per_atom": -0.443, "energy_above_hull_meV_per_atom": 34, "cohesive_energy_eV_per_atom": 3.89, "band_gap_eV": 0.0, "states_at_fermi_level_per_eV_per_atom": 0.19, "unenhanced_sommerfeld_coefficient_mJ_per_K2_per_mol_of_atoms": 0.44, "density_g_per_cm3": 6.38, "volume_Å3_per_atom": 15.02, "magnetic_order": "none", "dimensions_of_bonding": 3, "is_polar": false, "nearest_neighbours_Å": {"Cu–P": 2.42, "Sr–P": 2.93}, "neighbours": {"Sr": "6 P (2 at 2.93 and 4 at 3.00 Å) [SrP₆ octahedron, angles 79 to 101°]", "Cu": "3 P (1 at 2.42 and 2 at 2.44 Å) and 6 Cu at 2.69 Å", "P": "6 Cu (2 at 2.42 and 4 at 2.44 Å) and 3 Sr (1 at 2.93 and 2 at 3.00 Å)"}, "shortest_distances_of_other_pairs_Å": {"Sr–Cu": 3.22, "Sr–Sr": 3.81}, "lowest_mixture_of_other_formulas": [{"formula": "SrCu10P4", "space_group": "C2/m", "share_of_atoms": 0.714, "formation_energy_eV_per_atom": -0.285, "structure_is_by_analogy": true}, {"formula": "SrCuP", "space_group": "P6_3/mmc", "share_of_atoms": 0.286, "formation_energy_eV_per_atom": -0.958, "structure_is_from": "the Materials Project"}], "energy_above_that_mixture_meV_per_atom": 34}, "structure": {"cell": {"a": 7.429, "c": 3.808}, "sites": [["Sr", "2a", 0, 0, 0], ["Cu", "8i", 0.1609, 0.5827, 0], ["P", "4f", 0.2793, 0.2793, 0]], "relaxed_in": "r²SCAN", "before_relaxation": {"source": "a calculated one from the Alexandria database", "space_group": "P4_2/mnm", "cell": {"a": 7.492, "c": 3.821}, "sites": [["Sr", "2a", 0, 0, 0], ["Cu", "8i", 0.1611, 0.5832, 0], ["P", "4f", 0.2791, 0.2791, 0]]}}, "notes_on_the_results": {"notes": ["Through its 6 P, Sr shares edges with 2 Sr and 12 Cu, and corners with 8 Sr (Sr–P–Sr 141°) and 12 Cu. Through its 3 P, Cu shares edges with 3 Sr and 1 Cu, and corners with 3 Sr and 13 Cu (Cu–P–Cu 67 to 146°).", "Another structure of this formula, one from OQMD in space group R-3m, lies 21 meV per atom below the crystal. That structure has a formation energy of −0.465 eV per atom and 15.6 Å³ per atom, and is listed with 7 atoms in its primitive cell. On its own mesh of k-points, that structure's gap is zero in r²SCAN.", "The relaxed crystal is itself among the listed phases, one built by analogy with a form of CaCu₄P₂.", "No lower state came from starting with parallel spins.", "Its electrons could fill whole bands, but these overlap the next by at least 0.81 eV."]}, "run_times": {"relaxation_and_ground_state": ["The learned potential PET-MAD, first guess at the structure, which DFT may not use (14 atoms): 10 s on 4 vCPUs (Intel Xeon).", "r²SCAN single point, 5 runs (14 atoms): from 17 s (160 k-points, light settings) to 33 s (160 k-points, spin-polarised, light settings) on 4 vCPUs, summing to 2.2 min.", "r²SCAN relaxation (14 atoms, 180 k-points, 4 steps): 10 s on 16 vCPUs (AMD EPYC).", "r²SCAN single point with band energies (14 atoms, 216 k-points, bands at 128 k-points): 13 s on 16 vCPUs (AMD EPYC).", "Together these used 16 vCPU-minutes."]}}